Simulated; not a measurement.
{"formula": "Pr2USe5", "space_group": "Pnma", "property": "refractive index and optical absorption", "method": {"name": "r²SCAN+rVV10 by independent particles, moved to HSE06's gap, without excitons, local fields, phonons or spin–orbit coupling", "program": "our DFT code", "known_error": "We have no test on magnets or with 4f electrons held in the core, and in our tests on 54 other crystals with direct gaps over 1.2 eV, it missed the refractive index measured below the gap by 3% on average."}, "notes": ["Spin–orbit coupling, which is left out, splits a partly filled f shell, and may change the gap and this spectrum markedly.", "The onsets share the error of HSE06's gap. We have no test on such magnets, and in our tests on four magnetic dioxides of actinides HSE06 missed the measured gap by 0.3 eV on average.", "The remaining notes are on the crystal's structure and ground state.", "Pr is calculated as trivalent, with its 4f electrons held in the core, so their moment and levels are left out. Its PAW file is pslibrary's, regenerated with an added f projector that was set by agreement with VASP.", "A partly filled 5f shell has several states in r²SCAN, and a calculation can end in one that is up to 0.1 eV per atom above the lowest, with another gap and another ranking of the magnetic orders.", "The ground state's moments on uranium are the spins alone, without the orbital moments that spin–orbit coupling brings. The real moments on uranium, and their order, may be quite different, or they may vanish.", "r²SCAN puts the filled 5f levels of uranium too high and the empty ones too low, so the real gap may be much wider than r²SCAN's.", "r²SCAN+rVV10 can choose the wrong magnetic order, or give one to a crystal that really has none."], "caution": "Some of these results are doubtful; see the notes after them.", "values": {"refractive_index_at_long_wavelengths": 2.88, "electronic_permittivity": 8.3, "refractive_index_at_589_nm": 3.26, "refractive_index_at_589_nm_by_polarisation": {"along a": 3.08, "along b": 3.53, "along c": 3.17}, "birefringence_at_long_wavelengths": 0.164, "birefringence_at_589_nm": 0.451, "abbe_number": null, "onset_of_direct_absorption_at_1_per_μm_eV": 1.48, "onset_above_band_gap_eV": 0.05, "onset_of_direct_absorption_at_10_per_μm_eV": 2.75, "direct_absorption_at_589_nm_per_μm": 4.5, "efficiency_of_an_ideal_solar_cell_0.5_μm_thick_by_direct_absorption_percent": 28.2}, "structure": {"cell": {"a": 12.394, "b": 8.493, "c": 7.883}, "sites": [["Pr", "8d", 0.1775, 0.0006, 0.0249], ["U", "4c", 0.4895, 0.25, 0.0752], ["Se", "4c", 0.2147, 0.25, 0.3043], ["Se", "4c", 0.3152, 0.25, 0.8304], ["Se", "4c", 0.4993, 0.25, 0.4575], ["Se", "8d", 0.094, 0.0437, 0.6647]], "relaxed_in": "r²SCAN+rVV10", "starting_structure": "a calculated one from the Materials Project"}, "ground_state": {"method": "r²SCAN+rVV10", "program": "our DFT code", "energy_above_hull_meV_per_atom": 0, "magnetic_order_without_4f_moments": "antiferromagnetic", "kind_of_order_is_decided_in_this_method": false}, "notes_on_the_results": {"notes": ["Every transition is moved up by 1.12 eV, which makes the least direct gap 1.43 eV, as in HSE06. That is also its band gap.", "The transition across r²SCAN+rVV10's least direct gap, at Γ, is weak: its Kane energy 2|p|²/m is 0.03 eV, as a mean over polarisations (0.00 along a, 0.08 along b and 0.00 along c). The first transition at that point whose mean Kane energy is 1 eV or more lies 2.21 eV higher.", "Some polarisation reaches 1 per μm at 1.44 eV, and at 1.97 eV all of them do, a spread of 0.52 eV. By axis, it is first reached at 1.97 eV along a, 1.44 eV along b and 1.89 eV along c. In between, the strongest absorption falls back to 0.78 per μm, at 1.85 eV.", "Up to 8 eV, the mean ε₂, smoothed by 0.1 eV, has peaks of 1.2 at 1.6 eV, 1.5 at 2.2 eV and 11 at 6.1 eV.", "Light of 589 nm lies above the direct gap, so the index there is the real part of a complex one, which we haven't tested and which can change fast with the wavelength. The mean index rises by 0.1743 from 656 to 486 nm, for an Abbe number of 13.0, which doesn't count, since the crystal absorbs at or near those wavelengths.", "Sunlight (AM1.5G) offers 31.5 mA/cm² above the band gap of 1.43 eV, of which a film 500 nm thick on a mirror, with no reflection at its front, absorbs 27.0. With only the radiative loss of a perfect absorber with that gap, a film's efficiency would be 28.2%. That is as uncertain as the absorption near the edge.", "The shift exceeds the gap that it corrects, so the strength of the absorption near the edge is uncertain. Where that absorption is strong, the index is uncertain too, even at long wavelengths. In a magnet one shift for all transitions is crude, and those within an ion's own shell, which colour many such crystals, are missing. With uranium, spin–orbit coupling could lower the edge by anything from almost nothing to about 1.2 eV, and no value from this spectrum is corrected for that. If p, d or f levels of uranium form a band edge, spin–orbit coupling mixes them, which can brighten a weak or forbidden transition, though not one that parity forbids, and can shrink the spread between polarisations. The 4f electrons of Pr are held in the core, so every transition from or to them is missing, and the real crystal can absorb light below these onsets. r²SCAN+rVV10 misplaces the f levels of uranium, so the transitions from or to them are unreliable.", "The remaining notes are on the crystal's structure and ground state.", "The magnetic order is undecided, since the lowest states are too close to rank with confidence.", "The gap depends on the order: in r²SCAN+rVV10 and on the same k-points, another state, with a net moment of 2.0 μB per formula unit, has a gap that is 0.09 eV narrower.", "A further run in VASP shows that spin–orbit coupling may open, close or invert a gap in the ground state."]}, "run_times": {"this_property": ["Our DFT code, HSE06 single point with band energies, 2 runs (32 atoms, 8 k-points, bands at 4 k-points, spin-polarised): 36 to 63 min each on 32 vCPUs (AMD EPYC).", "Our DFT code, PBEsol+U single point, 2 runs (32 atoms, 4 k-points, spin-polarised): 64 s to 1.9 min each on 4 vCPUs (AMD EPYC).", "Our DFT code, PBEsol+U search for the lowest filling of the orbitals (32 atoms, 4 k-points, spin-polarised, light settings): 6.8 min on 16 vCPUs (AMD EPYC).", "Our DFT code, r²SCAN+rVV10 single point with independent-particle optics, 2 runs (32 atoms, 75 k-points, spin-polarised): 5.8 min (1 k-point for the optics, 128 empty bands) and 1.7 h (237 empty bands, k·p interpolation between the k-points) on 16 vCPUs (AMD EPYC).", "Together these used 84 vCPU-hours."]}}